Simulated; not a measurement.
{"formula": "Sc2MgRh4Ga", "space_group": "P4/mmm", "property": "optical response and colour of a metal", "method": {"name": "r²SCAN", "program": "dft", "known_error": "In our tests on 21 metals, its reflectance near 633 nm missed the measured one by 4 percentage points in the median, but by 19 to 28 in copper, TiN and AuAl₂, and in an earlier test by 38 in VN."}, "notes": ["The spectrum is that of independent particles, without local fields or spin–orbit coupling. The free electrons' damping isn't calculated, but taken as 0.1 eV. The transitions between bands are smeared by 0.1 eV, and their lifetimes, which would smooth peaks and dips, are left out.", "A reflectance is a flat surface's at normal incidence, and the colour is that of its mirror reflection in daylight. They and ε are means over polarisations. The film is free-standing and has that mean ε, and the sunlight is AM1.5G. The sphere is far smaller than the wavelength, and a value for a range is a mean over photon energy.", "The lowest plasmon is taken as the first energy at which ε₁ rises through zero with an ε₂ under 2, or under 5 if that zero is sharp. The strongest peak of energy loss can lie far higher. Over 8 eV ε₁ often grazes zero, so the plasmon can be many eV wide, and another zero could have counted. Its energy hasn't been tested against measurement."], "structure": {"cell": {"a": 4.411, "c": 6.244}, "sites": [["Sc", "1a", 0, 0, 0], ["Sc", "1d", 0.5, 0.5, 0.5], ["Mg", "1b", 0, 0, 0.5], ["Rh", "4i", 0, 0.5, 0.244], ["Ga", "1c", 0.5, 0.5, 0]], "relaxed_in": "r²SCAN", "starting_structure": "a calculated one from the Open Quantum Materials Database"}, "values": {"unscreened_plasma_energy_of_free_electrons_eV": 4.42, "polarisation_of_plasmon_and_onset": "none, as they are those of the mean ε", "lowest_plasmon_eV": 12.96, "interband_onset_eV": null, "reflectance_percent": {"450 nm": 42, "550 nm": 45, "633 nm": 60, "650 nm": 61}, "permittivity_at_633_nm": {"ε1": -6.8, "ε2": 16}, "interband_ε2": {"0.5 eV": 52, "0.75 eV": 43, "1 eV": 36, "1.25 eV": 33, "1.5 eV": 26, "2 eV": 15, "3 eV": 10, "5 eV": 12}, "plasmonic_quality_−ε1/ε2_at_633_nm": 0.41, "colour_CIELAB": {"L*": 75, "a*": 10, "b*": 7, "C*": 12}, "sunlight_absorbed_by_an_opaque_piece_percent": 42, "daylight_through_a_10_nm_film_percent": 36, "width_of_hyperbolic_range_eV": 0.0, "absorption_of_a_small_sphere_in_water_um2_per_um3": {"400 to 700 nm": 19, "700 to 1350 nm": 5.0}, "mean_interband_ε2_from_800_to_2500_nm": 38}, "ground_state": {"method": "r²SCAN", "program": "dft", "energy_above_hull_meV_per_atom": 0, "magnetic_order": "none"}, "notes_on_the_results": {"notes": ["The mean ε₁ first rises through zero at 2.31 eV, but with an ε₂ of 9.5 that is too damped to count as a plasmon. The lowest zero that is sharp, or has little loss, is the plasmon at 12.96 eV.", "Up to 8 eV, the mean ε₂ of the transitions between bands has local peaks of 55 at 0.6 eV and 15 at 4.0 eV. It is already over 1 at 0.3 eV, the lowest energy that is looked at, so no onset is given. A clear window, in which it stays under 1 just above the plasmon, is looked for only where the plasmon lies under 5 eV.", "Between 0.5 and 5 eV, a small sphere of it in water absorbs with its most prominent peak at 3.16 eV, where its cross-section for each volume is 26 μm² per μm³ and ε is 1.9 + 9.6i for the polarisation that absorbs most. By 5 eV that cross-section has risen further, to 44. The sphere's plasmon needs ε₁ near −3.5 and a small ε₂.", "From 2.26 eV to 2.35 eV, ε₁ is negative for one polarisation and positive for another, and that is the widest of several such stretches. But to count as hyperbolic it has to be larger in size than ε₂ in both, and no such range is 0.05 eV wide. Within that stretch it comes nearest at 2.29 eV, where ε is −1.7 + 10i across c and 1.5 + 7.9i along c."]}, "run_times": {"this_property": ["r²SCAN single point with independent-particle optics (8 atoms, 490 k-points, 68 empty bands): 22 min on 4 vCPUs (AMD EPYC)."]}}